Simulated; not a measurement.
{"formula": "C12H17IO3", "space_group": "P2_1", "property": "Bader charges", "method": {"name": "r²SCAN+rVV10, with Bader's analysis of the density", "program": "our DFT code", "known_error": "In our tests on over 100 crystals, our DFT code's and VASP's mean charges of an element differed by 0.01 e in the median, and by about 0.3 e at most, in perchlorates, where our DFT code's match a calculation with all the electrons."}, "notes": ["Sites are numbered by element in the order of the structure's list, and are given only where an element's atoms differ by 0.05 e or more.", "A Bader charge is not an oxidation state: in a salt it's usually smaller, and in an alloy it also counts how the atoms share the space.", "Our own script averages the atoms' charges, and gives any maximum of the density on a bond between two like atoms of a non-metal or metalloid to those atoms.", "The values leave out spin–orbit coupling.", "The remaining notes are on the crystal's structure and ground state.", "In a crystal of molecules, the gap in r²SCAN+rVV10 was typically 35 to 45% narrower than by G₀W₀ in our tests."], "structure": {"cell": {"a": 6.546, "b": 9.115, "c": 11.131, "beta": 106.97}, "sites": [["C", "2a", -0.0073, 0.0022, 0.2499], ["C", "2a", 0.0575, 0.3491, 0.803], ["C", "2a", 0.1778, 0.9893, 0.6896], ["C", "2a", 0.1779, 0.9051, 0.4727], ["C", "2a", 0.197, 0.5761, 0.7234], ["C", "2a", 0.1935, 1, 0.3616], ["C", "2a", 0.2772, 0.9802, 0.8121], ["C", "2a", 0.294, 0.1476, 0.5373], ["C", "2a", 0.2926, 0.9944, 0.5907], ["C", "2a", 0.3693, 0.521, 0.2274], ["C", "2a", 0.4696, 0.4497, 0.3539], ["C", "2a", 0.486, 0.4773, 0.1327], ["H", "2a", 0.0043, 0.9908, 0.6556], ["H", "2a", 0.0114, 0.8885, 0.4696], ["H", "2a", 0.1072, 0.2813, 0.7355], ["H", "2a", 0.0799, 0.7977, 0.1774], ["H", "2a", 0.1629, 0.6897, 0.6939], ["H", "2a", 0.1899, 0.3514, 0.8893], ["H", "2a", 0.1818, 0.9721, 0.877], ["H", "2a", 0.2016, 0.4883, 0.1943], ["H", "2a", 0.2405, 0.5158, 0.6496], ["H", "2a", 0.25, 0.7974, 0.4707], ["H", "2a", 0.3351, 0.5742, 0.8069], ["H", "2a", 0.3308, 0.9677, 0.3308], ["H", "2a", 0.3522, 0.4081, 0.4939], ["H", "2a", 0.3748, 0.6401, 0.2396], ["H", "2a", 0.4382, 0.3661, 0.097], ["H", "2a", 0.4385, 0.5491, 0.0503], ["H", "2a", 0.4665, 0.33, 0.3424], ["O", "2a", 0.2364, 0.1474, 0.4123], ["O", "2a", 0.3444, 0.2615, 0.5954], ["O", "2a", 0.3532, 0.4911, 0.4383], ["I", "2a", 0.0742, 0.1368, 0.1022]], "relaxed_in": "r²SCAN+rVV10", "starting_structure": "a measured one from the Crystallography Open Database"}, "values": {"mean_charges_e": {"C": 0.2, "H": 0.07, "O": -1.19, "I": -0.07}, "charges_of_unlike_sites_e": {"C1": -0.07, "C2": -0.02, "C3": -0.09, "C4": -0.02, "C5": -0.02, "C6": 0.44, "C7": -0.06, "C8": 1.63, "C9": 0.03, "C10": 0.02, "C11": 0.54, "C12": 0.02, "H1": 0.09, "H2": 0.04, "H3": 0.06, "H4": 0.03, "H5": 0.05, "H6": 0.03, "H7": 0.05, "H8": 0.02, "H9": 0.04, "H10": 0.06, "H11": 0.03, "H12": 0.06, "H13": 0.62, "H14": 0.02, "H15": 0.01, "H16": 0.02, "H17": 0.04, "O1": -1.14, "O2": -1.25, "O3": -1.19}, "mean_basin_volumes_Å3": {"C": 8.2, "H": 6.4, "O": 15.5, "I": 48.2}}, "ground_state": {"method": "r²SCAN+rVV10", "program": "our DFT code", "energy_above_hull_meV_per_atom": 152, "magnetic_order": "none"}, "notes_on_the_results": {"notes": ["The basins leave out 5% of the cell, where the density is under 0.001 electrons per bohr³."]}, "run_times": {"this_property": ["Our DFT code, r²SCAN+rVV10 single point with Bader charges (66 atoms, 60 k-points): 34 s on 16 vCPUs (AMD EPYC)."]}}